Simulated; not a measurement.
{"formula": "La2PtSi", "space_group": "Amm2", "property": "plasma frequency and Fermi velocity", "method": {"name": "r²SCAN", "program": "The DFT code and BoltzTraP2 26.3.1", "known_error": "In our tests on 28 metals, its plasma frequencies missed the measured ones by 13% in the median and were mostly too high, most of all in the magnets Fe and FeSn, at 1.7 and 2.6 times the measured."}, "notes": ["BoltzTraP2 interpolated the bands from 808 irreducible k-points. The sums over the Fermi surface are at 300 K, without spin–orbit coupling. The plasma frequency is Drude's, unscreened. All electrons are taken to have one mean free path λ, which isn't calculated. Correlations that make electrons heavier are left out."], "structure": {"cell": {"a": 4.319, "b": 4.288, "c": 11.202}, "sites": [["La", "2a", 0, 0, 0], ["La", "2b", 0.5, 0, 0.2778], ["Pt", "2a", 0, 0, 0.7129], ["Si", "2b", 0.5, 0, 0.5727]], "relaxed_in": "r²SCAN", "starting_structure": "a calculated one from the Alexandria database"}, "values": {"plasma_frequency_eV": 2.56, "rms_fermi_velocity_1e5_m_per_s": 3.88, "resistivity_times_mean_free_path_1e-16_ohm_m2": 32.7, "lowest_plasma_frequency_eV": 2.08, "highest_plasma_frequency_eV": 3.12, "resistivity_times_mean_free_path_along_best_axis_1e-16_ohm_m2": 24.5, "resistivity_times_mean_free_path_along_worst_axis_1e-16_ohm_m2": 45.5}, "ground_state": {"method": "r²SCAN", "program": "dft", "energy_above_hull_meV_per_atom": 25, "magnetic_order": "none"}, "notes_on_the_results": {"notes": ["The plasma frequency is 3.12 eV along b, 2.35 along a and 2.08 along c, with a root mean square of 2.56. On their own k-mesh, these sums have 0.43 states per eV and atom at the Fermi level.", "The resistivity times λ is 24.5 × 10⁻¹⁶ Ω m² along b, 34.7 along a and 45.5 along c, with a harmonic mean of 32.7."]}, "run_times": {"this_property": ["r²SCAN single point with band energies, 4 runs (4 atoms, 480 k-points): from 16 s (bands at 136 k-points) to 29 s (bands at 320 k-points) on 4 vCPUs (AMD EPYC), summing to 88 s.", "r²SCAN single point with band energies (4 atoms, 480 k-points, bands at 808 k-points): 11 s on 16 vCPUs (AMD EPYC).", "BoltzTraP2, band interpolation and Boltzmann transport, 3 runs (4 atoms, 4 bands): from 3 s (335 irreducible k-points) to 5 s (808 irreducible k-points) on 4 vCPUs (AMD EPYC), summing to 12 s.", "Together these used 9.6 vCPU-minutes."]}}